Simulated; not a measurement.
{"formula": "Y2In3", "space_group": "Cmce", "property": "electric field gradients and quadrupole couplings", "method": {"name": "r²SCAN", "program": "dft", "known_error": "In our tests on 74 crystals, 83 quadrupole couplings of various elements lay typically 10% from the measured ones, and within 25% four times in five, though small ones can be far off."}, "notes": ["The gradients are for atoms at rest. Vzz is the tensor's principal value of largest size. A coupling is the size of eQVzz/h, for the isotope's tabulated quadrupole moment Q (Stone, IAEA, INDC(NDS)-0833, 2021). A site's number counts its element's sites in the structure's order.", "Spin–orbit coupling is left out, which can move the gradients at and beside In. In our tests it moved some heavy elements' by next to nothing, and Bi's in Bi₂Se₃ by over half."], "caution": "Some of these results are doubtful; see the notes after them.", "values": {"sites": {"Y": {"Vzz_1e21_V_per_m2": 1.98, "asymmetry": 0.28}, "In1": {"Vzz_1e21_V_per_m2": 2.13, "asymmetry": 0.1, "Vzz_axis": "at 34° to its shortest bond (to In)", "isotope": "115In", "quadrupole_coupling_size_MHz": 39.8, "highest_NQR_line_MHz": 6.63}, "In2": {"Vzz_1e21_V_per_m2": 12.3, "asymmetry": 0.4, "Vzz_axis": "at 42° to its shortest bond (to In)", "isotope": "115In", "quadrupole_coupling_size_MHz": 229, "highest_NQR_line_MHz": 37.7}}}, "structure": {"cell": {"a": 6.181, "b": 10.584, "c": 8.226}, "sites": [["Y", "8f", 0, 0.1495, 0.3979], ["In", "4a", 0, 0, 0], ["In", "8e", 0.25, 0.3824, 0.25]], "relaxed_in": "r²SCAN", "starting_structure": "a guess, made by putting other elements into a known structure and scaling its cell"}, "ground_state": {"method": "r²SCAN", "program": "dft", "energy_above_hull_meV_per_atom": 123, "magnetic_order": "none"}, "notes_on_the_results": {"notes": ["By Löwdin's projections, In1's p orbital along the axis of Vzz holds 0.68 electrons, and the two across it 0.83 each on average; In2's p orbital along the axis of Vzz holds 0.65 electrons, and the two across it 0.90 each on average. These counts move charge from anions to cations, so they compare only between sites with like neighbours, and to about 0.03 electron. In our tests such counts followed large changes of a gradient, but not always those of about 10%.", "At Y, a coarser mesh of k-points may change the gradient by up to a quarter, or by 0.04 × 10²¹ V/m² where it is small.", "The remaining notes are on the crystal's structure and ground state.", "Another structure of this formula, one from Alexandria in space group Fdd2, lies 104 meV per atom below the crystal."]}, "run_times": {"this_property": ["r²SCAN single point with electric field gradients, 2 runs (10 atoms): 8 s (756 k-points) and 11 s (1,512 k-points) on 16 vCPUs (AMD EPYC).", "r²SCAN single point (10 atoms, 360 k-points): 34 s on 4 vCPUs (Intel Xeon).", "Together these used 7.3 vCPU-minutes."]}}